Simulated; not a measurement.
{"formula": "Bi2AsP", "space_group": "R3m", "property": "band gap", "method": {"name": "HSE06, without phonons or spin–orbit coupling, but for the values that name the coupling", "program": "dft", "known_error": "In our tests HSE06 closed several narrow gaps, of up to 0.3 eV, and an optical one of 0.75 eV. A zero can also be false where the real crystal has a lower symmetry."}, "structure": {"cell": {"a": 4.026, "c": 24.193}, "sites": [["Bi", "3a", 0, 0, 0], ["Bi", "3a", 0, 0, 0.1705], ["As", "3a", 0, 0, 0.5669], ["P", "3a", 0, 0, 0.3911]], "relaxed_in": "r²SCAN+rVV10", "starting_structure": "a calculated one from the Alexandria database"}, "values": {"band_gap_eV": 0.0, "band_gap_with_spin_orbit_eV": 0.0}, "ground_state": {"method": "r²SCAN+rVV10", "program": "dft", "energy_above_hull_meV_per_atom": 94, "band_gap_eV": 0.0, "band_gap_with_spin_orbit_eV": 0.0, "magnetic_order": "none"}, "notes_on_the_results": {"notes": ["The valence and conduction bands overlap, by at least 0.20 eV.", "When HSE06 is made self-consistent with spin–orbit coupling, any gap is still under 0.05 eV.", "The remaining notes are on the crystal's structure and ground state.", "Spin–orbit coupling takes the ground state's density of states at the Fermi level from 0.10 to 0.14 per eV per atom."]}, "run_times": {"this_property": ["HSE06 single point with band energies (4 atoms, 196 k-points, bands at 9 k-points): 23 s on 16 vCPUs (AMD EPYC).", "HSE06+SOC single point with band energies (4 atoms, 196 k-points, bands at 3 k-points): 3.0 min on 16 vCPUs (AMD EPYC).", "Together these used 54 vCPU-minutes."]}}